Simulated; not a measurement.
{"formula": "RhSeCl", "space_group": "P3m1", "property": "electric field gradients and quadrupole couplings", "method": {"name": "r²SCAN+rVV10", "program": "dft", "known_error": "In our tests on 74 crystals, 83 quadrupole couplings of various elements lay typically 10% from the measured ones, and within 25% four times in five, though small ones can be far off."}, "notes": ["The gradients are for atoms at rest. Vzz is the tensor's principal value of largest size. A coupling is the size of eQVzz/h, for the isotope's tabulated quadrupole moment Q (Stone, IAEA, INDC(NDS)-0833, 2021).", "The remaining notes are on the crystal's structure and ground state.", "In our tests on compounds of Rh, Ir, Pd, Pt or Au with oxygen or a halogen, the gap in r²SCAN+rVV10 was typically 30 to 50% narrower than HSE06's, which may itself be too wide."], "values": {"sites": {"Rh": {"Vzz_1e21_V_per_m2": -1.44, "asymmetry": 0.0}, "Se": {"Vzz_1e21_V_per_m2": -18.2, "asymmetry": 0.0}, "Cl": {"Vzz_1e21_V_per_m2": 3.46, "asymmetry": 0.0, "Vzz_axis": "along c", "isotope": "35Cl", "quadrupole_coupling_size_MHz": 6.83, "highest_NQR_line_MHz": 3.41}}}, "structure": {"cell": {"a": 3.501, "c": 5.836}, "sites": [["Rh", "1a", 0, 0, 0], ["Se", "1b", "1/3", "2/3", 0.2215], ["Cl", "1c", "2/3", "1/3", 0.7417]], "relaxed_in": "r²SCAN+rVV10", "starting_structure": "a calculated one from the Alexandria database"}, "ground_state": {"method": "r²SCAN+rVV10", "program": "dft", "energy_above_hull_meV_per_atom": 0, "magnetic_order": "none"}, "notes_on_the_results": {"notes": ["By Löwdin's projections, Cl's p orbital along the axis of Vzz holds 1.78 electrons, and the two across it 1.81 each on average. These counts move charge from anions to cations, so they compare only between sites with like neighbours, and to about 0.03 electron. In our tests an imbalance of under 0.2 electron followed the gradient poorly.", "The remaining notes are on the crystal's structure and ground state.", "The crystal's relaxation began in space group Cm with 3 atoms in the primitive cell, and ended within 0.03 Å of the higher symmetry of space group P3m1."]}, "run_times": {"this_property": ["r²SCAN+rVV10 single point with electric field gradients (3 atoms, 576 k-points): 11 s on 4 vCPUs (AMD EPYC).", "r²SCAN+rVV10 single point (3 atoms, 576 k-points): 9 s on 4 vCPUs (AMD EPYC).", "Together these used 80 vCPU-seconds."]}}